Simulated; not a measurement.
{"step": "CHCHCHCCCHO* + O* → CHCHCHCCCO* + OH*", "face": "Ru(10-11)", "about": "Part of a network of reactions for the thermal atomic layer deposition of Ru on itself. The slab was cut from the crystal at rev-vdW-DF2's lattice (a = 2.711, c = 4.276 Å), and is 6.5 Å thick, with its lowest 50% of atoms held. In rev-vdW-DF2 its surface energy is 10% above that of the lowest face that was tried, (0001). In rev-vdW-DF2's tests of this slab with Cl, CO and an adatom, a finer k-mesh than the energies' moved an energy of adsorption by up to 0.02 eV (1.0%), a wider cell (where the site was the same) by 0.008 eV (0.4%), and more held layers by 0.09 eV (4.8%), where the percentages are of those energies' mean size.", "method": "Plane-wave PAW DFT in our DFT code. rev-vdW-DF2 made the structures and vibrations, from starts that learned potentials proposed, and r²SCAN+rVV10, optB88-vdW and RPBE are single points on those structures. optB88-vdW is close kin to rev-vdW-DF2, so their agreement shows little, and RPBE has no dispersion, so it binds large fragments too weakly. A star marks what is adsorbed. Each fragment is alone in its cell on a clean face, where a film that grows is crowded and rough. Energies are electronic, with no zero-point energy unless they say so. The slab is Ru56, with its lowest 28 atoms held, in a cell of 0.93 nm² by 22.5 Å, with a dipole correction. Its k-mesh is 2×2 shifted for structures and 3×3 for energies, which are extrapolated from a Gaussian smearing of 0.2 eV. Each energy had a search for lower electronic states. rev-vdW-DF2's also tested for a magnet, and the other methods have spin only where it found one. Wavenumbers are with the slab held still, so by the reduced mass the stretch of a bond to one of its atoms is too low, by up to about half where that atom is much the lighter. Reactants and products are each at their lowest found, and apart, from runs that aren't among those timed here. Atoms count as bonded within 1.22 times the sum of their covalent radii plus 0.1 Å, and hollows of different stacking aren't told apart.", "search": "The learned potential PET-MAD began 18 scans and 40 guesses with the bonds half made, and refined the lowest, which it also tried at 24 other places. Another learned potential climbed from 32 copies of the lowest tops. DFT tried 3 of the lowest paths, and a lower one may exist. Moves between sites and conformers are taken to be faster than the step. One calculator jumped between all these structures, which is the likely cause of any warning on its trajectory's energy.", "known_errors": ["Against 15 barriers of small molecules on Ru, Rh, Ir and NiAl, derived from measurements (three are those of functionals that match molecular beams, one of them RPBE), the mean absolute error was 0.41 eV (46% of the mean size) in rev-vdW-DF2, 0.50 (55%) in r²SCAN+rVV10, 0.35 (39%) in optB88-vdW and 0.16 (18%) in RPBE. On average rev-vdW-DF2 put the 7 from the gas 0.56 eV (77%) too low, the 5 splittings on the surface 0.29 eV (31%) too low and the 3 recombinations 0.28 eV (22%) too high. In rev-vdW-DF2, 29 differences between them of over 0.2 eV (0.87 on average) were 58% off, and 86% had the right sign. So rev-vdW-DF2 missed our pass mark (0.2 eV and 25%, with differences under 50% off and 85% right in sign). RPBE met it. Trends between faces are barely tested. No measured case had a halogen, a precursor or a large ligand, or was on Mo or a silicide.", "A random 162 steps were searched again on PET-MAD alone, about three times as hard and from another seed. In rev-vdW-DF2 its top was over 0.1 eV lower (about 14% of a typical barrier) in 24, and that much higher in 11. Only 10 of the lower ones were converged saddles that lead to the products, and those were at most 0.5 eV lower.", "As a test of the program alone, VASP made r²SCAN+rVV10 single points on the same structures for 1099 steps of smaller fragments without spin. Its barriers differed from our DFT code's by a mean 0.004 eV (0.6% of their mean size), and by at most 0.03."], "outcome": "The top is a saddle that was converged on DFT's forces, with a negative curvature along its mode. DFT relaxations from its two sides gave the structures before and after it. Those could stop at 0.05 eV/Å, so either may be a shelf and no true minimum.", "top_above_the_reactants_eV": {"rev-vdW-DF2": 1.92, "r²SCAN+rVV10": 1.96, "optB88-vdW": 2.02, "RPBE": 2.07, "range": "0.15 eV, 8% of their mean size (0.10 eV without RPBE)"}, "reaction_energy_eV": {"rev-vdW-DF2": 0.73, "r²SCAN+rVV10": 0.62, "optB88-vdW": 0.84, "RPBE": 0.77, "range": "0.22 eV, 30% of their mean size (0.22 eV without RPBE)", "signs": "agree"}, "rates": {"about": "By transition-state theory, at kT/h over the highest in free energy of the top and the two sides, with no tunnelling, diffusion or count of equivalent paths. Where two fragments meet, a constant is per site, and is to be multiplied by both coverages. The adsorbate's atoms vibrate harmonically on a rigid slab, with imaginary modes and those under 50 cm⁻¹ raised to that, which understates the entropy of what is loosely bound.", "°C": [200, 300, 400], "forward": {"rev-vdW-DF2_zero_point_change_to_the_top_eV": -0.18, "rev-vdW-DF2_prefactor_over_the_top_at_300_°C_per_s": "6.4e+12", "log10_rate_constant_per_s": {"rev-vdW-DF2": [-5.8, -2.5, -0.2], "r²SCAN+rVV10": [-6.3, -2.9, -0.5], "optB88-vdW": [-6.8, -3.3, -0.9], "RPBE": [-7.4, -3.8, -1.3], "range": [1.6, 1.3, 1.1], "range_without_RPBE": [1.0, 0.8, 0.7]}}, "backward": {"rev-vdW-DF2_zero_point_change_to_the_top_eV": -0.12, "rev-vdW-DF2_prefactor_over_the_top_at_300_°C_per_s": "9.6e+11", "log10_rate_constant_per_s": {"rev-vdW-DF2": [0.5, 2.5, 3.9], "r²SCAN+rVV10": [-1.0, 1.2, 2.8], "optB88-vdW": [0.7, 2.7, 4.0], "RPBE": [-0.5, 1.6, 3.1], "range": [1.7, 1.5, 1.2], "range_without_RPBE": [1.7, 1.5, 1.2]}}}, "in_rev-vdW-DF2": {"apart": {"CHCHCHCCCHO*": "C to 3 Ru; C to 1 Ru (×2); C to 2 Ru (×2); O to 1 Ru", "O*": "O to 3 Ru", "CHCHCHCCCO*": "C to 3 Ru (×2); C to 1 Ru (×2); C to 2 Ru (×2); O to 1 Ru", "OH*": "O to 3 Ru"}, "along_the_path": {"before": {"eV_against_the_top_on_the_structures_mesh": -1.9, "parting_C9–H10_Å": 1.1, "forming_H10–O12_Å": 3.38, "bonded": "C to 3 Ru; C to 1 Ru (×3); C to 2 Ru (×2); O to 1 Ru; O to 3 Ru"}, "top": {"eV_against_the_top_on_the_structures_mesh": 0.0, "parting_C9–H10_Å": 1.49, "forming_H10–O12_Å": 1.21, "bonded": "C to 3 Ru; C to 1 Ru (×3); C to 2 Ru (×2); O to 1 Ru; O to 2 Ru"}, "after": {"eV_against_the_top_on_the_structures_mesh": -1.13, "parting_C9–H10_Å": 3.9, "forming_H10–O12_Å": 0.97, "bonded": "C to 3 Ru (×2); C to 1 Ru (×2); C to 2 Ru (×2); O to 1 Ru; O to 3 Ru"}}, "at_the_top": {"bonds_to_the_slab_Å": {"C1–Ru(s)": [2.06, 2.15, 2.2], "C3–Ru(s)": [2.3], "C5–Ru(s)": [2.25], "C7–Ru(s)": [2.06, 2.13], "C8–Ru(s)": [2.13, 2.2], "C9–Ru(s)": [2.2], "O11–Ru(s)": [2.02], "O12–Ru(s)": [2.03, 2.08]}, "own_bonds_Å": {"C1–H2": 1.15, "C1–C3": 1.44, "C3–C5": 1.46, "C5–C7": 1.43, "C7–C8": 1.42, "C8–C9": 1.44, "C9–O11": 1.32, "H10–O12": 1.21}, "bader_charge_e": -1.96, "bader_charges_e": {"C1": -0.42, "C3": -0.06, "C5": -0.07, "C7": -0.25, "C8": -0.25, "C9": 0.42, "O11": -1.01, "O12": -0.92}, "work_function_eV": {"clean": 5.2, "with_it": 4.95}, "d_band_centre_of_the_bonded_atoms_when_clean_eV": -1.38, "largest_move_of_a_slab_atom_Å": 0.12, "wavenumbers_cm-1": "1558i 149 168 225 250 291 306 325 338 375 397 407 422 450 488 509 539 595 648 679 779 837 869 950 1021 1068 1140 1142 1175 1278 1290 1322 1438 2506 3046 3060", "structure_Å": "C1 0.00 0.00 1.31; H2 -0.67 0.83 1.73; C3 -0.05 -1.26 1.99; H4 -0.89 -1.54 2.64; C5 1.23 -1.94 2.13; H6 1.39 -2.70 2.90; C7 2.30 -1.28 1.44; C8 3.71 -1.34 1.35; C9 4.79 -0.49 1.77; H10 4.85 1.00 1.86; O11 6.01 -0.96 1.96; O12 5.26 2.08 1.48; Ru(s) -0.62 1.42 -0.25; Ru(s) -0.60 -1.36 -0.23; Ru(s) 1.64 0.12 0.07; Ru(s) 1.62 -2.76 0.06; Ru(s) 4.26 -2.67 -0.22; Ru(s) 4.28 -0.02 -0.31; Ru(s) 6.56 -1.35 0.06; Ru(s) 4.27 2.72 -0.23; Ru(s) 6.50 1.44 0.00"}}, "run_times": ["a search for a fragment's poses with the learned potential PET-MAD (67 atoms): 477 s on 16 vCPUs (AMD EPYC).", "a search for a step's saddles with the learned potential PET-MAD (68 atoms): 1,775 s on 16 vCPUs (AMD EPYC).", "rev-vdW-DF2 search for a saddle and its ends in our DFT code, with the learned potential PET-MAD choosing the steps (68 atoms): 860 s on 16 vCPUs (Intel Xeon).", "rev-vdW-DF2 relaxation of a slab in our DFT code (56 atoms): 27 s on 16 vCPUs (AMD EPYC).", "rev-vdW-DF2 single point on a slab in our DFT code, with a search for lower electronic states, 3 runs (56 to 68 atoms): 19 to 453 s each on 16 vCPUs (AMD EPYC, Intel Xeon).", "r²SCAN+rVV10 single point on a slab in our DFT code, with a search for lower electronic states, 2 runs (56 to 68 atoms): 134 to 658 s each on 16 vCPUs (AMD EPYC, Intel Xeon).", "optB88-vdW single point on a slab in our DFT code, with a search for lower electronic states, 2 runs (56 to 68 atoms): 45 to 76 s each on 16 vCPUs (AMD EPYC, Intel Xeon).", "RPBE single point on a slab in our DFT code, with a search for lower electronic states, 2 runs (56 to 68 atoms): 48 to 65 s each on 16 vCPUs (Intel Xeon).", "searches for saddles and their ends with a learned potential, and not DFT (68 atoms): 25 s on one shared H100.", "rev-vdW-DF2 force constants of an adsorbate by finite differences in our DFT code, 2 runs (68 atoms): 689 to 896 s each on 16 vCPUs (Intel Xeon)."]}